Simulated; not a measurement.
{"formula": "FeCo6Ge", "space_group": "P-6m2", "property": "orbital make-up of the electronic states", "method": {"name": "r²SCAN, with Löwdin's projections of the states", "program": "our DFT code", "known_error": "In our tests on 61 crystals, our DFT code and VASP agreed within 0.05 eV on a centre and 1 point on a share nine times in ten, but another choice of orbitals often changes a share by 10 to 60% of itself, and typically moves a centre by 0.1 eV, or by 0.3 for an early metal's d and 0.7 for a metal's p."}, "notes": ["Our DFT code projects the states on free atoms' orbitals, made orthogonal by Löwdin's method, and our own script averages over energy, so counts and shares are approximate.", "A shell's centre is the mean energy of the middle 80% of its filled states, over all its element's atoms, and its marks are the means around their 10% and 90% points. Its count includes its share of the bonds, so a formally empty shell has one too.", "Energies are from the Fermi level, and states are counted down to −12 eV, or −17 for Ge 4s and Ge 4p. A shell may have gaps between its marks, so its centre is a mean and needn't be a level. Weight in a distant band can pull a mark far out, and the centre too.", "Densities of states are of both spins, and are converged to about 5%, except beside narrow peaks and in dips. Those at the Fermi level are averaged over about 0.1 eV, so beside a steep edge they take in its tail.", "The rest of the states lies in shells that aren't named, such as most elements' outer s, or in no orbital, as between the atoms. Most metals' empty p shells aren't projected on, so their neighbours' counts and shares take in part of that weight.", "The remaining notes are on the crystal's structure and ground state.", "r²SCAN puts the magnetic metals Cr, Fe and Co too low in energy beside many of their compounds, so one that has been made can seem unstable, most of all where that element is among its competing phases.", "r²SCAN can give a metal moments that are too large, or that the real one lacks, and can choose the wrong order."], "values": {"filled_shells": {"Fe 3d": {"electrons_per_atom": 6.7, "centre_eV": -2.84, "lower_mark_eV": -5.0, "upper_mark_eV": -0.8}, "Co 3d": {"electrons_per_atom": 7.8, "centre_eV": -2.63, "lower_mark_eV": -4.7, "upper_mark_eV": -0.7}, "Ge 4s": {"electrons_per_atom": 1.5, "centre_eV": -10.25, "lower_mark_eV": -11.6, "upper_mark_eV": -4.1}, "Ge 4p": {"electrons_per_atom": 3.3, "centre_eV": -5.0, "lower_mark_eV": -7.3, "upper_mark_eV": -1.5}}, "states_at_the_fermi_level_per_eV_per_atom": 1.02, "mean_states_per_eV_per_atom_in_ranges_from_the_fermi_level": {"−1.5 to 0 eV": 1.17, "−0.3 to 0 eV": 1.0, "0 to 0.3 eV": 0.86, "0 to 1.5 eV": 0.88}, "shares_at_the_fermi_level_percent": {"Co 3d": 82, "Fe 3d": 7, "Ge 4p": 3, "Ge 4s": 1, "the rest": 7}, "states_at_the_fermi_level_per_eV_per_atom_of_its_element": {"Fe 3d": 0.61, "Co 3d": 1.12, "Ge 4s": 0.044, "Ge 4p": 0.27}}, "structure": {"cell": {"a": 5.008, "c": 4.107}, "sites": [["Fe", "1a", 0, 0, 0], ["Co", "3j", 0.5011, 0.4989, 0], ["Co", "3k", 0.833, 0.167, 0.5], ["Ge", "1d", "1/3", "2/3", 0.5]], "relaxed_in": "r²SCAN", "starting_structure": "a calculated one from the Alexandria database"}, "ground_state": {"method": "r²SCAN", "program": "our DFT code", "energy_above_hull_meV_per_atom": 158, "magnetic_order": "ferromagnetic"}, "notes_on_the_results": {"notes": ["Within 1.5 eV of the Fermi level the density of states, per eV and atom and averaged over about 0.1 eV, is highest (1.93) at the lower end of that range. Within 1.5 eV of the Fermi level it is lowest (0.65) at +0.95 eV."]}, "run_times": {"this_property": ["Our DFT code, r²SCAN single point with density of states (8 atoms, 576 k-points, 3,600-point k-mesh for the density of states, spin-polarised): 56 s on 16 vCPUs (AMD EPYC)."]}}